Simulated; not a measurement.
{"formula": "HfNi", "space_group": "Cmcm", "property": "surface energy and work function", "of": {"face": "(0 2 1)", "terminations": ["half a plane of Ni, with Ni at 0.52 Å beneath it as cut", "half a plane of Ni, with Hf at 1.21 Å beneath it as cut"]}, "method": {"name": "r²SCAN on a slab", "program": "dft", "known_error": "In our r²SCAN tests, work functions were 0.2 eV too low on average and up to 0.7 (37 faces of 16 crystals), and five elements' mean surface energies within 21% of measurement; compounds' are untested."}, "notes": ["The slab has no spin, so any moment that Ni would take up at the face is left out.", "The surface stress is rough: in our test on one face of a metal, it went from 0.8 to 1.9 N/m with the mesh and the thickness.", "The cut leaves half of one plane on each side, and a face that ends in a whole plane can have very different values.", "The cut breaks 31.8 Hf–Ni (2.64 to 2.72 Å), 9.8 Hf–Hf (3.38 Å) and 4.9 Ni–Ni (2.61 Å) bonds per nm², for the two new faces together.", "The slab's two sides differ, so its energy and stress are their means, and any pair of numbers is in the order of the terminations.", "The slab is bare and stoichiometric. A learned potential (PET-OMat) chose its cut and starting positions, from which r²SCAN relaxed it, with its middle held. A reconstruction may have been missed, and no other thickness was tried.", "The values leave out spin–orbit coupling."], "structure": {"cell": {"a": 3.214, "b": 9.832, "c": 4.046}, "sites": [["Hf", "4c", 0, 0.1395, 0.25], ["Ni", "4c", 0, 0.4163, 0.25]], "relaxed_in": "r²SCAN", "starting_structure": "a calculated one from the Materials Project", "slab": {"atoms": 40, "thickness_A": 15.6, "surface_cell": {"a": 3.21, "b": 12.73, "gamma": 90.0}}}, "values": {"mean_surface_energy_J_per_m2": 2.51, "work_function_eV": [4.32, 4.24], "mean_tensile_surface_stress_averaged_over_directions_N_per_m": 1.0, "outer_atoms_move_out_from_slab_middle_A": [{"Ni": -0.18}, {"Ni": -0.09}]}, "ground_state": {"method": "r²SCAN", "program": "dft", "energy_above_hull_meV_per_atom": 0, "magnetic_order": "none"}, "notes_on_the_results": {"notes": ["Another cut of this face gives 2.48 J/m², as the mean of its two sides."]}, "run_times": {"this_property": ["The learned potential PET-OMat, first guess at the structure, which DFT may not use (4 atoms): 9 s on 4 vCPUs (AMD EPYC).", "The learned potential PET-OMat, screening and relaxations of candidate slabs, 3 runs (at most 112 atoms): from 20 s (1 face) to 74 s (12 faces) on 16 vCPUs, summing to 2.5 min.", "r²SCAN relaxation in a fixed cell (12 atoms, 108 k-points, cell with vacuum, 5 steps): 15 s on 16 vCPUs (AMD EPYC).", "r²SCAN single point, 4 runs: from 25 s (4 atoms, 17×17×17 k-mesh) to 2.3 min (12 atoms, 238 k-points, cell with vacuum) on 4 vCPUs, summing to 5.4 min.", "r²SCAN relaxation in a fixed cell, 3 runs (cell with vacuum): from 42 s (16 atoms, 84 k-points, 4 steps) to 4.7 min (40 atoms, 36 k-points, 5 steps) on 16 vCPUs (Intel Xeon), summing to 9.2 min.", "r²SCAN single point, 4 runs: from 29 s (16 atoms, 289 k-points, cell with vacuum) to 3.2 min (40 atoms, 85 k-points, cell with vacuum) on 16 vCPUs, summing to 6.7 min.", "Together these used 5.3 vCPU-hours.", "These runs were for 4 cuts of its faces together."]}}